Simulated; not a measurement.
{"formula": "CuZn5", "space_group": "Amm2", "property": "electric field gradients and quadrupole couplings", "method": {"name": "r²SCAN", "program": "dft", "known_error": "In our tests on 74 crystals, 83 quadrupole couplings of various elements lay typically 10% from the measured ones, and within 25% four times in five, though small ones can be far off."}, "notes": ["The gradients are for atoms at rest. Vzz is the tensor's principal value of largest size. A coupling is the size of eQVzz/h, for the isotope's tabulated quadrupole moment Q (Stone, IAEA, INDC(NDS)-0833, 2021). A site's number counts its element's sites in the structure's order."], "caution": "Some of these results are doubtful; see the notes after them.", "values": {"sites": {"Cu": {"Vzz_1e21_V_per_m2": -1.14, "asymmetry": 0.11, "Vzz_axis": "along b (towards a neighbouring Cu)", "isotope": "63Cu", "quadrupole_coupling_size_MHz": 6.06, "highest_NQR_line_MHz": 3.04}, "Zn1": {"Vzz_1e21_V_per_m2": null}, "Zn2": {"Vzz_1e21_V_per_m2": 1.22, "asymmetry": 0.45, "isotope": "67Zn", "quadrupole_coupling_size_MHz": 3.59, "highest_NQR_line_MHz": 1.04}, "Zn3": {"Vzz_1e21_V_per_m2": -0.48, "asymmetry": 0.41, "isotope": "67Zn", "quadrupole_coupling_size_MHz": 1.42, "highest_NQR_line_MHz": 0.414}, "Zn4": {"Vzz_1e21_V_per_m2": -2.09, "asymmetry": 0.53, "isotope": "67Zn", "quadrupole_coupling_size_MHz": 6.17, "highest_NQR_line_MHz": 1.76}, "Zn5": {"Vzz_1e21_V_per_m2": 1.8, "asymmetry": 0.89, "isotope": "67Zn", "quadrupole_coupling_size_MHz": 5.31, "highest_NQR_line_MHz": 1.43}}}, "structure": {"cell": {"a": 4.222, "b": 2.732, "c": 13.994}, "sites": [["Cu", "2a", 0, 0, 0], ["Zn", "2a", 0, 0, 0.3382], ["Zn", "2a", 0, 0, 0.6621], ["Zn", "2b", 0.5, 0, 0.2227], ["Zn", "2b", 0.5, 0, 0.5525], ["Zn", "2b", 0.5, 0, 0.8913]], "relaxed_in": "r²SCAN", "starting_structure": "a calculated one from the Alexandria database"}, "ground_state": {"method": "r²SCAN", "program": "dft", "energy_above_hull_meV_per_atom": 7, "magnetic_order": "none"}, "notes_on_the_results": {"notes": ["In 10²¹ V/m², Vzz comes out as −0.14 (asymmetry 0.33) at Zn1. That isn't given as a value, since it changes much with the k-points.", "At Cu, a coarser mesh of k-points changes the gradient by 8%.", "By Löwdin's projections, Cu's d orbitals hold 9.82 electrons, and dxy + dx²−y² − (dxz + dyz)/2 − dz² is −0.01, with z along the axis of Vzz. These counts move charge from anions to cations, so they compare only between sites with like neighbours, and to about 0.03 electron. A positive imbalance makes Vzz more positive, but uneven p orbitals, which aren't counted, often outweigh it.", "At Zn2, Zn3, Zn4 and Zn5, a coarser mesh of k-points may change the gradient by up to a quarter, or by 0.04 × 10²¹ V/m² where it is small.", "Where the asymmetry is near 1, Vzz's sign and axis say little.", "The remaining notes are on the crystal's structure and ground state.", "Another structure of this formula, one from OQMD in space group P-62m, lies 7 meV per atom below the crystal."]}, "run_times": {"this_property": ["r²SCAN single point with electric field gradients, 2 runs (6 atoms): 23 s (2,496 k-points) and 30 s (4,680 k-points) on 16 vCPUs (Intel Xeon).", "r²SCAN single point (6 atoms, 1,080 k-points): 66 s on 4 vCPUs (Intel Xeon).", "Together these used 19 vCPU-minutes."]}}